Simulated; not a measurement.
{"what": "the P 2p XPS line, atom by atom", "series": ["the P 2p line in this stack, by the atom's bonds and depth, with typical atoms of the commonest and the most unlike bondings"], "stack": "HfO₂ on In-terminated InP(001)", "model": "The clean cell has 221 atoms and is 11.8 × 11.8 Å in the plane. It repeats 16 Å of InP and 12 Å of amorphous HfO₂, with no vacuum. The cell is a periodic stack of 16 Å of InP(001), at its own r²SCAN lattice in the plane, and 12 Å of amorphous HfO₂, of about 9.7 g/cm³. The channel's two faces have 36 In–O and 2 In–H bonds. Two of the crystal's own bonds beside them have opened. The film has just enough oxygen to close every shell. The learned potentials NEP89 and PET-MAD melted the film and cooled it over about 160 ps, with restraints that kept the faces' chosen bonds, the layers and a small dipole, and kept it from crystallising. It was chosen from several such quenches for a clean gap and a weak field in the channel, in r²SCAN. r²SCAN made and undid 24 defects in it, to let it settle, and relaxed its atoms and its period. A real interface has many local structures, and this is only one model.", "method": "XPS binding energies by ΔSCF in VASP 6.6.1, with plane waves to 420 eV and PAW potentials, in the screened hybrid HSE06, the meta-GGA r²SCAN and the GGA PBEsol, each self-consistent. A binding energy is the total energy with one core electron taken from one atom, less the ground state's, with the atoms held. The valence electrons relax about the hole. The hole is spherical and has no spin, and the other core electrons are frozen, so there are no multiplets, spin–orbit splittings, satellites or widths. The structures were relaxed beforehand in our DFT code's HSE06. The runs have the one k-point (¼, ¼, ¼). The electron leaves the cell, and the hole's periodic images are removed by this study's own solution of Komsa and Pasquarello's model, with the layers' calculated optical permittivities. That leaves a lone hole at its nearest interface, with the thick layer on each side going on for ever, and with any layer of under 8.5 Å between them as it is. No layer has free carriers. The PAW files are H, Hf_sv_GW, In_d, O and P_GW. VASP's warning from BRMIX comes once, as a charged cell's run starts from neutral atoms' densities, and is harmless there. Where mixing didn't settle, a run went on by direct minimisation, and any error from FEXCP is that first try's.", "known_errors": "Against measurements, this study's HSE06 values (r²SCAN's at metals) were off on average by 0.32 eV (28.4%) in 55 shifts of atoms at interfaces or defects (with the right sign in 50 of the 51 of 0.3 eV or more), 0.33 eV (12.1%) in 16 shifts between layers (with the right sign in 16 of the 16 of 0.3 eV or more) and 0.42 eV (42% of a typical shift of 1 eV) in 38 lines counted from another element's or from a metal's Fermi level. Our marks are 25% with nine right signs in ten for each of the first two groups, and 0.5 eV for the third. By those, the first misses. Without GeO₂'s values, whose miss led us to change Ge's PAW file, the first group was 0.29 eV (26.6%) off, and the first misses. 49 more measured values have no calculated one. A measured peak's assignment to a bonding is itself often inferred, and some were measured on another shell, as Ga's and Ge's 3d. As a test of the frozen core, HSE06's shifts between gas molecules were set against all-electron ΔSCF in PySCF: P 2p was, on average over 2 shifts, 0.44 eV (8%) too large. In r²SCAN, a cell of twice the area moved six shifts in three clean stacks by up to 0.04 eV (4% of a shift of 1 eV), and a 4 × 4 mesh of k-points by up to 0.01. A shift between two layers includes this model's interface dipole. Its error can only be judged from the band offsets, which have the functional's own error too. In our DFT code's HSE06 its barrier for holes from InP into amorphous HfO₂, as a mean over its interfaces, is 0.15 eV (8%) under one laboratory's measurement.", "conventions": "A shift is positive where the binding energy is higher, and counts from a layer's mean line in the clean stack: P 2p from that of the InP. A mean line is that of the layer's regular inner atoms, with their mean initial state and the mean screening of up to three of them. A shift's initial-state part is that of the core's Kohn–Sham level in the ground state, and its final-state part is the rest, which comes from how the hole is screened. Each binding energy is calculated as a difference from the same line in a gas, and put on an absolute scale by the measured P 2p₃/₂ at 136.87 eV in PH₃ (as given in Perry, J. Am. Chem. Soc., 97, 4899, 1975, on an old scale that is probably about 0.2 eV low). A shift uses no measured value. The valence edge of InP is its bulk's, at the layer's middle in the clean stack, in each functional's own bands, and a crystal's includes spin–orbit coupling. Its distance from this cell's last filled level is our DFT code's, with r²SCAN's for PBEsol. A measurement from the Fermi level is higher by that level's height over the edge. An IAO charge is an atom's charge in our DFT code's intrinsic atomic orbitals, in HSE06, without the hole. Atoms keep their numbers in the clean stack. A depth counts from the plane that divides two layers, which an interface's own atoms can lie on either side of. Interface 1 is the upper cation-terminated (001) face of InP under HfO₂. Interface 2 is the lower cation-terminated (001) face of InP under HfO₂.", "mean_lines": [{"line": "P 2p", "layer": "InP", "inner_atoms": 24, "of_which_a_hole_counts_in_the_mean": 1, "shift_eV": "the zero", "P 2p₃/₂ binding energy from the valence edge of InP, eV": {"HSE06": 127.66, "r²SCAN": 127.83, "PBEsol": 128.23}, "standard_deviation_of_their_initial_state_shifts_in_PBEsol_eV": 0.04, "slope_of_the_layer's_initial_state_shifts_along_z_in_PBEsol_eV_per_nm": 0.04, "part of the line that is screening by the other layers, in the continuum model, eV": 0.02}], "atoms_with_a_hole": [{"atom": "P42", "place": "7.9 Å into the InP from interface 1", "bonds_angstrom": {"In53": 2.546, "In37": 2.549, "In34": 2.55, "In50": 2.556}, "iao_charge": -0.32, "P 2p shift, eV": {"HSE06": 0.0, "r²SCAN": 0.0, "PBEsol": 0.0}, "parts_of_PBEsol's_shift_eV": {"initial_state": 0.0, "final_state": 0.0}}, {"atom": "P13", "place": "1.8 Å into the InP from interface 2", "bonds_angstrom": {"In22": 2.581, "In8": 2.622, "In23": 2.634, "In5": 2.667}, "iao_charge": -0.38, "P 2p shift, eV": {"HSE06": 0.08, "r²SCAN": 0.07, "PBEsol": 0.06}, "parts_of_PBEsol's_shift_eV": {"initial_state": 0.14, "final_state": -0.08}}, {"atom": "P9", "place": "2.0 Å into the InP from interface 2", "bonds_angstrom": {"In1": 2.513, "In18": 2.535, "In19": 2.538}, "bond_angles_degrees": [99, 99, 104], "iao_charge": -0.38, "P 2p shift, eV": {"HSE06": -0.42, "r²SCAN": -0.42, "PBEsol": -0.4}, "parts_of_PBEsol's_shift_eV": {"initial_state": -0.39, "final_state": -0.01}}], "agreement_of_the_functionals_on_those_shifts": {"margin": 0.1, "all methods": {"on_each_atom's_sign": {"agree": 1, "disagree": 0, "too_close_to_tell": 2}, "on_each_pair's_order": {"agree": 2, "disagree": 0, "too_close_to_tell": 1}}, "r²SCAN against HSE06": {"on_each_atom's_sign": {"agree": 1, "disagree": 0, "too_close_to_tell": 2}, "on_each_pair's_order": {"agree": 2, "disagree": 0, "too_close_to_tell": 1}, "mean_difference": -0.00333, "mean_absolute_difference_as_percent_of_the_mean_size": 2.0, "mean_absolute_difference_in_changes_between_atoms_as_percent_of_their_mean_size": 2.0}, "PBEsol against HSE06": {"on_each_atom's_sign": {"agree": 1, "disagree": 0, "too_close_to_tell": 2}, "on_each_pair's_order": {"agree": 2, "disagree": 0, "too_close_to_tell": 1}, "mean_difference": 0.0, "mean_absolute_difference_as_percent_of_the_mean_size": 8.0, "mean_absolute_difference_in_changes_between_atoms_as_percent_of_their_mean_size": 8.0}}, "PBEsol's initial-state shifts of all the P atoms, with no hole": [{"layer": "InP", "bonded_to": "three In", "atoms": 2, "mean_eV": -0.24, "range_eV": [-0.39, -0.09]}, {"layer": "InP", "bonded_to": "four In", "atoms": 38, "mean_eV": -0.01, "range_eV": [-0.3, 0.16]}], "median minutes for one hole on 32 CPUs, with each functional starting from the last one's orbitals": {"PBEsol": 7.2, "r²SCAN": 7.1, "HSE06": 47.4}, "run_times": ["single points of the ground state in VASP, in PBEsol, then r²SCAN, then HSE06 (221 atoms): 6,482 s on 32 vCPUs (Intel Xeon).", "single points with a core hole in VASP, in PBEsol, then r²SCAN, then HSE06, 3 runs (221 atoms): 2,392 to 4,224 s each on 32 vCPUs (AMD EPYC, Intel Xeon)."]}